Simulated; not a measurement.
{"material": "amorphous La₃₈Ti₃₃Hf₂₉ oxide", "nominal_atomic_percent": {"Hf": 10.32, "La": 13.52, "O": 64.41, "Ti": 11.74}, "how_its_cells_were_made": "The learned potential PET-MAD-S 1.6 cooled 6 melts of about 102 atoms (starting temperature 4100 to 4500 K) at 90 to 99 K/ps, with its pressure corrected to DFT's, to 45% of their starting temperature, and then to 300 K in a few ps. VASP, in r²SCAN+rVV10 without spin, then relaxed each glass's atoms and volume at 0 K. Springs kept the hot anions from pairing. So fast a quench leaves more disorder than a real glass has, and the composition may really crystallise or unmix.", "cell": "Number 6 of 6. One cell's values scatter about the glass's.", "atoms_in_the_cell": {"Hf": 10, "La": 14, "O": 65, "Ti": 12}, "structure": {"method": "A learned potential's quench, last relaxed in r²SCAN+rVV10 by our DFT code.", "cubic_cell_side_angstrom": 11.159, "positions_angstrom": {"Hf": [[10.77, 2.29, 6.65], [6.09, 8.7, 4.99], [7.32, 5.9, 8.72], [10.54, 6.01, 9.04], [4.6, 6.98, 7.68], [6.78, 2.77, 2.11], [6.18, 0.73, 10.35], [8.91, 2.89, 10.17], [9.6, 0.09, 8.73], [2.09, 4.95, 7.73]], "La": [[7.69, 0.85, 5.05], [8.55, 9.09, 2.46], [10.15, 7.0, 5.7], [2.47, 7.3, 10.65], [8.18, 5.71, 0.81], [10.29, 3.61, 3.27], [5.95, 8.62, 10.58], [4.32, 10.5, 7.83], [2.41, 0.52, 0.02], [2.54, 8.41, 4.73], [7.2, 4.72, 5.11], [3.07, 1.67, 4.11], [4.67, 4.12, 10.34], [5.06, 6.77, 2.25]], "O": [[7.45, 4.13, 9.74], [10.82, 2.0, 11.02], [3.2, 6.34, 3.66], [1.33, 10.55, 4.13], [5.86, 5.13, 7.53], [0.86, 1.91, 3.07], [4.92, 4.02, 5.25], [1.2, 5.12, 9.71], [2.21, 3.88, 5.89], [6.91, 2.68, 6.38], [6.23, 10.28, 6.35], [0.58, 5.63, 3.71], [9.51, 2.18, 8.3], [3.47, 5.87, 8.97], [6.28, 4.63, 2.19], [6.62, 10.37, 8.98], [0.5, 10.9, 1.45], [4.61, 9.16, 3.56], [0.94, 3.13, 7.97], [3.38, 5.41, 0.93], [4.17, 1.59, 6.47], [6.03, 6.18, 10.39], [10.01, 3.74, 5.58], [8.39, 0.91, 10.36], [8.05, 8.42, 5.92], [4.13, 8.26, 0.71], [0.18, 7.72, 9.77], [2.54, 0.79, 8.71], [3.98, 8.41, 8.95], [0.29, 8.85, 6.03], [8.96, 9.83, 0.37], [9.26, 5.76, 2.95], [8.46, 3.18, 1.07], [11.15, 0.26, 7.55], [10.28, 0.83, 4.99], [5.74, 1.31, 3.3], [6.93, 10.13, 3.73], [8.79, 6.94, 9.91], [5.74, 2.31, 0.41], [0.47, 6.11, 7.34], [6.3, 10.69, 1.03], [2.89, 3.87, 3.3], [8.99, 5.8, 7.57], [0.67, 4.37, 1.37], [8.55, 11.01, 7.04], [1.47, 1.47, 5.96], [3.62, 0.27, 2.15], [9.43, 0.39, 2.38], [3.16, 6.17, 6.38], [2.51, 10.17, 6.37], [9.03, 9.22, 8.78], [6.53, 7.73, 8.1], [7.95, 2.92, 3.78], [1.41, 7.03, 1.7], [10.85, 10.45, 10.19], [10.08, 4.5, 10.34], [7.05, 7.71, 1.43], [2.4, 2.83, 10.9], [4.43, 10.97, 10.3], [10.52, 8.22, 3.58], [9.93, 7.5, 0.96], [5.7, 2.03, 8.81], [6.32, 6.81, 4.39], [3.6, 3.48, 8.14], [4.49, 8.34, 6.17]], "Ti": [[2.13, 5.3, 2.3], [0.03, 0.37, 3.3], [7.6, 9.47, 7.45], [0.79, 3.63, 10.88], [9.83, 8.59, 10.42], [3.36, 4.85, 4.93], [2.49, 2.04, 7.49], [5.33, 2.89, 7.2], [10.88, 6.86, 2.5], [0.8, 10.6, 6.07], [5.29, 10.77, 2.54], [10.13, 0.24, 0.59]]}}, "density": {"method": "The volume that VASP's r²SCAN+rVV10 gave after the learned potential's quench.", "known_error": "It was 4% from the measured density (root mean square) in 45 oxide glasses and dense films.", "g_per_cm3": 6.39}, "thermal_conductivity": {"method": "Calculated by the harmonic theory of Allen and Feldman, in r²SCAN+rVV10 without spin, by our plane-wave PAW DFT code. That relaxed the cell's atoms again at its volume, to 0.003 eV/Å, and found its force constants by perturbation theory, at 500 eV and Γ. They were interpolated to 4×4×4 wavevectors, with the long-ranged forces of the Born charges. A mode's diffusivity sums its couplings to the others by the heat flux, and we gave that sum's delta function a Gaussian's standard deviation of 1 meV, which is four spacings of the lower half of the modes. The modes have Bose–Einstein statistics, and the structure is frozen at every temperature. Anharmonicity, the long free paths of sound waves, any electrons' heat and a film's interfaces are left out.", "known_error": "It usually reads low, and it failed its check on films. For about 55 bulk oxide glasses at room temperature, it gave a median 0.8 of the measured value, and 0.65 to 1.1 for eight in ten. About a quarter of those were measured as diffusivities, which we multiplied by our own heat capacities. For 19 oxide and nitride films the median was 0.8 too, but that range was 0.5 to 1.6, and it predicted the changes between one laboratory's films no better than assuming none. In–Zn and In–Ga–Zn oxides read 0.45 to 0.75, and no oxide of Hf or Zr could be checked. Other temperatures are nearly unchecked, and the cold values can be much lower still, as Si₃N₄'s was at 100 K.", "cautions": ["Some of these results are doubtful; see the notes after them."], "at_300_k_w_per_m_k": 0.747, "along_x_y_and_z_at_300_k_w_per_m_k": [0.709, 0.754, 0.777], "by_temperature_w_per_m_k": {"100 K": 0.368, "150 K": 0.51, "200 K": 0.616, "250 K": 0.693, "300 K": 0.747, "400 K": 0.814, "500 K": 0.851, "600 K": 0.873}, "notes_on_the_results": {"cautions": ["In this cell, some interpolated modes away from Γ are imaginary, and are left out."]}}, "dielectric_response": {"method": "Perturbation theory in r²SCAN+rVV10 by our DFT code, on a shifted 2×2×2 mesh, with the ions' part from the harmonic modes at Γ. One soft mode can dominate that part in a cell.", "known_error": "These weren't themselves checked against measurements. In 356 oxide cells both constants were a median 2% above those of a method in VASP, whose static constant erred by about 25% against measured oxides. That one was 1.6 to 1.8 times too high for five of nine films with much La or Zr, and only 0.4 to 0.6 of the four highest measured constants, those of Nb₂O₅, SrTa₂O₆, LaLuO₃ and a bismuth borate.", "electronic_dielectric_constant": 4.48, "static_dielectric_constant": 37.3, "mean_born_charges_e": {"Hf": 4.9, "La": 4.29, "O": -2.54, "Ti": 4.67}}, "run_times": ["r²SCAN+rVV10 relaxation, perturbation theory with a field and Allen–Feldman sums in our DFT code (101 atoms): 849 s on 16 vCPUs (AMD EPYC)."]}